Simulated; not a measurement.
{"formula": "AgFe2S3", "space_group": "Cmce", "property": "band gap", "method": {"name": "HSE06, without phonons or spin–orbit coupling", "program": "dft", "known_error": "In our tests on 44 magnetic insulators of 3d metals, HSE06 missed the measured gap, mostly an edge of absorption, by 0.7 eV on average, and was usually too wide."}, "notes": ["HSE06 can open a false gap in a magnetic chalcogenide, pnictide or intermetallic compound of V, Cr, Fe, Co or Ni that is really a metal, or make a real gap far too wide: in one of our tests three times the measured one.", "Coordinates of k are in the reciprocal axes of the conventional cell.", "The remaining notes are on the crystal's structure and ground state.", "A real form can lie above another if it is made at high pressure or temperature. DFT can also misrank two forms, as r²SCAN puts rutile above anatase, and hcp Co above bcc.", "r²SCAN's large moments can open a gap in a chalcogenide or pnictide of Fe, Co or Ni that is really a metal, as FeSe is, though a real gap may also be over twice as wide.", "r²SCAN can choose the wrong magnetic order, or give one to a crystal that really has none."], "values": {"band_gap_eV": 2.21, "gap_type": "direct", "valence_top_at": "zone-boundary point k = (1, 0, 0)", "conduction_bottom_at": "zone-boundary point k = (1, 0, 0)", "least_direct_gap_eV": 2.21}, "structure": {"cell": {"a": 11.589, "b": 6.589, "c": 12.943}, "sites": [["Ag", "8f", 0, 0.1451, 0.1956], ["Fe", "16g", 0.1648, 0.1592, 0.4372], ["S", "8f", 0, 0.2082, 0.876], ["S", "16g", 0.1768, 0.172, 0.6144]], "relaxed_in": "r²SCAN", "starting_structure": "a measured one from the Crystallography Open Database"}, "ground_state": {"method": "r²SCAN", "program": "dft", "energy_above_hull_meV_per_atom": 6, "band_gap_eV": 0.95, "magnetic_order": "antiferromagnetic"}, "notes_on_the_results": {"notes": ["The remaining notes are on the crystal's structure and ground state.", "The crystal lies 6 meV per atom above another structure of this formula, a measured one (COD 9013697) in space group P2_1/c."]}, "run_times": {"this_property": ["HSE06 single point with band energies (24 atoms, 24 k-points, bands at 4 k-points, spin-polarised): 2.1 min on 32 vCPUs (AMD EPYC)."]}}